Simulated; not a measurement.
{"material": "Si₀.₉₆₈₇₅Ge₀.₀₃₁₂₅/Si₀.₆₅₆₂₅Ge₀.₃₄₃₇₅ on Si(001)", "family": "junctions of silicon, germanium and tin", "design": {"substrate": "Si", "face": "001", "first": "Si0.96875Ge0.03125", "second": "Si0.65625Ge0.34375"}, "junction": "Si₀.₉₆₈₇₅Ge₀.₀₃₁₂₅/Si₀.₆₅₆₂₅Ge₀.₃₄₃₇₅ on Si(001)", "substrate": "Si", "face": "001", "method": "VASP. Each layer is strained to the substrate's lattice and relaxed in r²SCAN+rVV10. Its band edges are HSE06's, plus the shift that spin–orbit coupling gives the valence edge in r²SCAN. A superlattice of the two, relaxed in r²SCAN, lines them up. An alloy's conduction edge is the centre of its lowest unfolded valley. Its valence edge comes from the centre of its cell's three top levels, split again by the standard three-band formula, with its parents' calculated splitting under this strain and the cell's own strength of spin–orbit coupling.", "check_against_measurements": {"summary": "Against 19 measured junctions on (001), the barrier for holes missed by 0.10 eV on average, which passed narrowly. Most were measured by only one laboratory each, 17 have pure silicon as one side, and only three differ in tin, by up to 10%. The four barriers for electrons all join silicon to alloys with at most 35% germanium, so those in germanium-rich or tin alloys are unchecked, as are junctions of germanium with its tin alloys, the (110) face and the gaps.", "properties": {"barrier for holes": {"bar": "met", "least_change_taken_as_resolved": "0.2 eV"}, "barrier for electrons": {"bar": "missed, with only four measured junctions against the six needed, though those were 0.05 eV off on average", "least_change_taken_as_resolved": "0.2 eV"}}}, "limits": "The atoms are at rest and the interfaces abrupt. Each layer is taken as coherent and uniform, whether or not it could be grown so. This method's gaps are mostly too small, by up to about 0.3 eV in cubic III–V compounds, 0.5 in cubic II–VI ones and 0.9 in ZnO, so it can close a narrow gap that is really open. Against the centre of the top levels in cells of 256 atoms, in r²SCAN without spin–orbit coupling, an alloy's valence edge was mostly within 0.04 eV, but up to 0.12 too low in alloys of very unlike anions, whose highest, partly localised level lay up to 0.18 above it. The small cell also mixes the valleys, so the conduction edge can lie 0.3 eV above the cell's lowest level, and is then uncertain by about 0.1.", "definition": "A barrier is the step in energy that a carrier meets in passing from the first layer into the second, as the mean of the superlattice's two interfaces. For electrons it is the second layer's conduction edge less the first's, and for holes the first layer's valence edge less the second's.", "barriers_eV": {"HSE06": {"electrons": 0.104, "holes": -0.297}, "HSE06 with spin–orbit coupling": {"electrons": 0.104, "holes": -0.325}}, "alignment_as_calculated": "of type II, with electrons in the first layer and holes in the second, whose edges lie 0.77 eV apart, though its smaller barrier is near enough to zero for the method's error to change the type", "first_layer": {"material": "Si0.96875Ge0.03125", "cell": "one special quasirandom structure of 32 atoms", "unstrained_a_by_Vegards_law_A": 5.439, "mean_strain_in_plane_percent": -0.13, "strain_along_growth_axis_percent": 0.04, "mean_tensile_stress_in_plane_GPa": -0.2, "mean_bond_lengths_A": {"Si–Ge": 2.384, "Si–Si": 2.351}, "band_gap_eV": {"HSE06": 1.116, "HSE06 with spin–orbit coupling": 1.097}, "HSE06_valleys_above_conduction_edge_eV": {"Δ": [0.0, 0.0, 0.01], "X": [0.12, 0.12, 0.14], "L": [1.07, 1.07, 1.07, 1.07], "Γ": [2.16]}, "splitting_of_top_two_valence_bands_from_its_parents_under_this_strain_eV": 0.011, "small_cells_own_highest_level_above_the_valence_edge_eV": -0.001, "structure_before_relaxing": {"cell_A": [[7.682, 0.0, 0.0], [0.0, 7.682, 0.0], [0.0, 0.0, 10.891]], "symbols": ["Si", "Si", "Si", "Si", "Si", "Si", "Si", "Si", "Si", "Si", "Si", "Si", "Si", "Si", "Si", "Si", "Si", "Si", "Si", "Si", "Si", "Si", "Si", "Si", "Si", "Si", "Si", "Si", "Si", "Ge", "Si", "Si"], "positions_A": [[0.0, 0.0, 0.681], [1.92, 0.0, 2.042], [1.92, 1.92, 3.403], [0.0, 1.92, 4.765], [0.0, 0.0, 6.126], [1.92, 0.0, 7.488], [1.92, 1.92, 8.849], [0.0, 1.92, 10.21], [0.0, 3.841, 0.681], [1.92, 3.841, 2.042], [1.92, 5.762, 3.403], [0.0, 5.762, 4.765], [0.0, 3.841, 6.126], [1.92, 3.841, 7.488], [1.92, 5.762, 8.849], [0.0, 5.762, 10.21], [3.841, 0.0, 0.681], [5.762, 0.0, 2.042], [5.762, 1.92, 3.403], [3.841, 1.92, 4.765], [3.841, 0.0, 6.126], [5.762, 0.0, 7.488], [5.762, 1.92, 8.849], [3.841, 1.92, 10.21], [3.841, 3.841, 0.681], [5.762, 3.841, 2.042], [5.762, 5.762, 3.403], [3.841, 5.762, 4.765], [3.841, 3.841, 6.126], [5.762, 3.841, 7.488], [5.762, 5.762, 8.849], [3.841, 5.762, 10.21]]}, "structure_after_relaxing": {"cell_A": [[7.682, 0.0, 0.0], [0.0, 7.682, 0.0], [0.0, 0.0, 10.882]], "symbols": ["Si", "Si", "Si", "Si", "Si", "Si", "Si", "Si", "Si", "Si", "Si", "Si", "Si", "Si", "Si", "Si", "Si", "Si", "Si", "Si", "Si", "Si", "Si", "Si", "Si", "Si", "Si", "Si", "Si", "Ge", "Si", "Si"], "positions_A": [[0.003, 0.0, 0.685], [1.92, 0.0, 2.04], [1.92, 1.917, 3.396], [0.004, 1.917, 4.756], [0.001, -0.0, 6.122], [1.92, 0.0, 7.482], [1.92, 1.92, 8.841], [0.004, 1.917, 10.207], [-0.0, 3.841, 0.68], [1.92, 3.841, 2.04], [1.92, 5.765, 3.396], [0.004, 5.765, 4.756], [0.024, 3.841, 6.102], [1.92, 3.841, 7.481], [1.92, 5.762, 8.841], [0.004, 5.765, 10.207], [3.838, 0.0, 0.685], [5.762, 0.0, 2.041], [5.762, 1.921, 3.401], [3.837, 1.917, 4.756], [3.84, -0.0, 6.122], [5.762, -0.0, 7.483], [5.762, 1.897, 8.862], [3.837, 1.917, 10.207], [3.841, 3.841, 0.68], [5.762, 3.841, 2.04], [5.762, 5.761, 3.401], [3.837, 5.765, 4.756], [3.817, 3.841, 6.102], [5.762, 3.841, 7.482], [5.762, 5.785, 8.862], [3.837, 5.765, 10.207]]}}, "second_layer": {"material": "Si0.65625Ge0.34375", "cell": "one special quasirandom structure of 32 atoms", "unstrained_a_by_Vegards_law_A": 5.507, "mean_strain_in_plane_percent": -1.36, "strain_along_growth_axis_percent": 0.82, "mean_tensile_stress_in_plane_GPa": -2.2, "mean_bond_lengths_A": {"Ge–Ge": 2.421, "Si–Ge": 2.379, "Si–Si": 2.346}, "band_gap_eV": {"HSE06": 0.922, "HSE06 with spin–orbit coupling": 0.875}, "HSE06_valleys_above_conduction_edge_eV": {"Δ": [0.0, 0.0, 0.18], "X": [0.13, 0.13, 0.27], "L": [0.77, 0.76, 0.75, 0.77], "Γ": [2.11]}, "splitting_of_top_two_valence_bands_from_its_parents_under_this_strain_eV": 0.068, "small_cells_own_highest_level_above_the_valence_edge_eV": -0.002, "structure_before_relaxing": {"cell_A": [[7.682, 0.0, 0.0], [0.0, 7.682, 0.0], [0.0, 0.0, 11.157]], "symbols": ["Si", "Si", "Si", "Ge", "Si", "Si", "Si", "Si", "Ge", "Ge", "Ge", "Si", "Ge", "Si", "Si", "Si", "Si", "Ge", "Ge", "Si", "Si", "Si", "Si", "Ge", "Ge", "Si", "Ge", "Si", "Si", "Si", "Ge", "Si"], "positions_A": [[0.0, 0.0, 0.697], [1.92, 0.0, 2.092], [1.92, 1.92, 3.487], [0.0, 1.92, 4.881], [0.0, 0.0, 6.276], [1.92, 0.0, 7.67], [1.92, 1.92, 9.065], [0.0, 1.92, 10.46], [0.0, 3.841, 0.697], [1.92, 3.841, 2.092], [1.92, 5.762, 3.487], [0.0, 5.762, 4.881], [0.0, 3.841, 6.276], [1.92, 3.841, 7.67], [1.92, 5.762, 9.065], [0.0, 5.762, 10.46], [3.841, 0.0, 0.697], [5.762, 0.0, 2.092], [5.762, 1.92, 3.487], [3.841, 1.92, 4.881], [3.841, 0.0, 6.276], [5.762, 0.0, 7.67], [5.762, 1.92, 9.065], [3.841, 1.92, 10.46], [3.841, 3.841, 0.697], [5.762, 3.841, 2.092], [5.762, 5.762, 3.487], [3.841, 5.762, 4.881], [3.841, 3.841, 6.276], [5.762, 3.841, 7.67], [5.762, 5.762, 9.065], [3.841, 5.762, 10.46]]}, "structure_after_relaxing": {"cell_A": [[7.682, 0.0, 0.0], [0.0, 7.682, 0.0], [0.0, 0.0, 11.105]], "symbols": ["Si", "Si", "Si", "Ge", "Si", "Si", "Si", "Si", "Ge", "Ge", "Ge", "Si", "Ge", "Si", "Si", "Si", "Si", "Ge", "Ge", "Si", "Si", "Si", "Si", "Ge", "Ge", "Si", "Ge", "Si", "Si", "Si", "Ge", "Si"], "positions_A": [[0.033, 0.007, 0.662], [1.925, 0.021, 2.061], [1.949, 1.885, 3.474], [0.029, 1.89, 4.866], [0.002, -0.021, 6.277], [1.921, -0.007, 7.635], [1.9, 1.914, 8.992], [0.001, 1.896, 10.369], [-0.017, 3.835, 0.662], [1.92, 3.821, 2.112], [1.921, 5.802, 3.504], [0.0, 5.789, 4.894], [0.01, 3.862, 6.278], [1.944, 3.847, 7.666], [1.927, 5.768, 9.018], [0.028, 5.786, 10.396], [3.809, -0.02, 0.678], [5.759, -0.009, 2.031], [5.731, 1.934, 3.473], [3.812, 1.915, 4.888], [3.837, 0.006, 6.261], [5.761, 0.019, 7.609], [5.782, 1.905, 8.991], [3.841, 1.891, 10.373], [3.859, 3.864, 0.68], [5.763, 3.849, 2.083], [5.761, 5.748, 3.503], [3.841, 5.765, 4.915], [3.829, 3.833, 6.262], [5.737, 3.82, 7.64], [5.755, 5.775, 9.019], [3.813, 5.79, 10.401]]}}, "superlattice_before_relaxing": {"cell_A": [[7.682, 0.0, 0.0], [0.0, 7.682, 0.0], [0.0, 0.0, 32.981]], "symbols": ["Si", "Si", "Si", "Si", "Si", "Si", "Si", "Si", "Si", "Si", "Si", "Si", "Si", "Si", "Si", "Si", "Si", "Si", "Si", "Si", "Si", "Si", "Si", "Si", "Si", "Si", "Si", "Si", "Si", "Ge", "Si", "Si", "Si", "Si", "Si", "Si", "Si", "Si", "Si", "Si", "Si", "Si", "Si", "Si", "Si", "Si", "Si", "Si", "Si", "Si", "Si", "Ge", "Si", "Si", "Si", "Si", "Ge", "Ge", "Ge", "Si", "Ge", "Si", "Si", "Si", "Si", "Ge", "Ge", "Si", "Si", "Si", "Si", "Ge", "Ge", "Si", "Ge", "Si", "Si", "Si", "Ge", "Si", "Si", "Si", "Si", "Ge", "Ge", "Ge", "Ge", "Si", "Si", "Ge", "Ge", "Si", "Ge", "Si", "Ge", "Si"], "positions_A": [[0.003, 0.0, 0.685], [1.92, 0.0, 2.04], [1.92, 1.917, 3.396], [0.004, 1.917, 4.756], [0.001, 0.0, 6.122], [1.92, 0.0, 7.482], [1.92, 1.92, 8.841], [0.004, 1.917, 10.207], [7.682, 3.841, 0.68], [1.92, 3.841, 2.04], [1.92, 5.765, 3.396], [0.004, 5.765, 4.756], [0.024, 3.841, 6.102], [1.92, 3.841, 7.481], [1.92, 5.762, 8.841], [0.004, 5.765, 10.207], [3.838, 0.0, 0.685], [5.762, 0.0, 2.041], [5.762, 1.921, 3.401], [3.837, 1.917, 4.756], [3.84, 0.0, 6.122], [5.762, 7.682, 7.483], [5.762, 1.897, 8.862], [3.837, 1.917, 10.207], [3.841, 3.841, 0.68], [5.762, 3.841, 2.04], [5.762, 5.761, 3.401], [3.837, 5.765, 4.756], [3.817, 3.841, 6.102], [5.762, 3.841, 7.482], [5.762, 5.785, 8.862], [3.837, 5.765, 10.207], [0.003, 0.0, 11.568], [1.92, 0.0, 12.923], [1.92, 1.917, 14.278], [0.004, 1.917, 15.639], [7.682, 3.841, 11.562], [1.92, 3.841, 12.922], [1.92, 5.765, 14.278], [0.004, 5.765, 15.639], [3.838, 0.0, 11.568], [5.762, 0.0, 12.923], [5.762, 1.921, 14.283], [3.837, 1.917, 15.639], [3.841, 3.841, 11.562], [5.762, 3.841, 12.923], [5.762, 5.761, 14.283], [3.837, 5.765, 15.639], [0.033, 0.007, 16.985], [1.925, 0.021, 18.385], [1.949, 1.885, 19.798], [0.029, 1.89, 21.19], [0.002, 7.661, 22.601], [1.921, 7.675, 23.958], [1.9, 1.914, 25.315], [0.001, 1.896, 26.692], [7.665, 3.835, 16.986], [1.92, 3.821, 18.436], [1.921, 5.802, 19.828], [0.0, 5.789, 21.218], [0.01, 3.862, 22.602], [1.944, 3.847, 23.989], [1.927, 5.768, 25.342], [0.028, 5.786, 26.719], [3.809, 7.662, 17.002], [5.759, 7.673, 18.355], [5.731, 1.934, 19.796], [3.812, 1.915, 21.211], [3.837, 0.006, 22.585], [5.761, 0.019, 23.933], [5.782, 1.905, 25.315], [3.841, 1.891, 26.697], [3.859, 3.864, 17.003], [5.763, 3.849, 18.407], [5.761, 5.748, 19.827], [3.841, 5.765, 21.238], [3.829, 3.833, 22.586], [5.737, 3.82, 23.964], [5.755, 5.775, 25.343], [3.813, 5.79, 26.725], [0.033, 0.007, 28.09], [1.925, 0.021, 29.49], [1.949, 1.885, 30.903], [0.029, 1.89, 32.294], [7.665, 3.835, 28.091], [1.92, 3.821, 29.541], [1.921, 5.802, 30.933], [0.0, 5.789, 32.323], [3.809, 7.662, 28.107], [5.759, 7.673, 29.459], [5.731, 1.934, 30.901], [3.812, 1.915, 32.316], [3.859, 3.864, 28.108], [5.763, 3.849, 29.511], [5.761, 5.748, 30.932], [3.841, 5.765, 32.343]]}, "superlattice_after_relaxing": {"cell_A": [[7.682, 0.0, 0.0], [0.0, 7.682, 0.0], [0.0, 0.0, 32.981]], "symbols": ["Si", "Si", "Si", "Si", "Si", "Si", "Si", "Si", "Si", "Si", "Si", "Si", "Si", "Si", "Si", "Si", "Si", "Si", "Si", "Si", "Si", "Si", "Si", "Si", "Si", "Si", "Si", "Si", "Si", "Ge", "Si", "Si", "Si", "Si", "Si", "Si", "Si", "Si", "Si", "Si", "Si", "Si", "Si", "Si", "Si", "Si", "Si", "Si", "Si", "Si", "Si", "Ge", "Si", "Si", "Si", "Si", "Ge", "Ge", "Ge", "Si", "Ge", "Si", "Si", "Si", "Si", "Ge", "Ge", "Si", "Si", "Si", "Si", "Ge", "Ge", "Si", "Ge", "Si", "Si", "Si", "Ge", "Si", "Si", "Si", "Si", "Ge", "Ge", "Ge", "Ge", "Si", "Si", "Ge", "Ge", "Si", "Ge", "Si", "Ge", "Si"], "positions_A": [[-0.005, -0.019, 0.716], [1.925, -0.004, 2.049], [1.921, 1.914, 3.403], [0.004, 1.916, 4.76], [-0.0, -0.001, 6.124], [1.92, -0.001, 7.483], [1.92, 1.92, 8.84], [0.004, 1.918, 10.204], [7.69, 3.857, 0.704], [1.924, 3.843, 2.058], [1.924, 5.765, 3.408], [0.002, 5.764, 4.759], [0.024, 3.84, 6.104], [1.92, 3.841, 7.481], [1.92, 5.761, 8.84], [0.004, 5.764, 10.203], [3.845, 0.002, 0.689], [5.755, 0.001, 2.061], [5.76, 1.923, 3.411], [3.836, 1.916, 4.763], [3.841, -0.0, 6.127], [5.762, 7.682, 7.484], [5.762, 1.896, 8.861], [3.837, 1.918, 10.204], [3.832, 3.837, 0.681], [5.757, 3.838, 2.043], [5.757, 5.757, 3.408], [3.838, 5.765, 4.766], [3.817, 3.84, 6.106], [5.762, 3.84, 7.483], [5.761, 5.785, 8.861], [3.837, 5.764, 10.204], [0.006, -0.0, 11.558], [1.92, 0.002, 12.917], [1.921, 1.922, 14.269], [0.001, 1.897, 15.623], [7.68, 3.841, 11.558], [1.919, 3.84, 12.911], [1.918, 5.762, 14.264], [0.006, 5.787, 15.629], [3.835, -0.0, 11.56], [5.763, -0.0, 12.903], [5.762, 1.909, 14.268], [3.841, 1.901, 15.62], [3.844, 3.841, 11.56], [5.763, 3.842, 12.924], [5.765, 5.775, 14.272], [3.835, 5.786, 15.614], [0.029, 0.004, 17.007], [1.933, 0.019, 18.388], [1.952, 1.884, 19.803], [0.03, 1.889, 21.194], [0.003, 7.661, 22.604], [1.92, 7.675, 23.96], [1.9, 1.914, 25.313], [0.002, 1.896, 26.686], [7.661, 3.839, 17.009], [1.926, 3.824, 18.445], [1.926, 5.804, 19.836], [0.0, 5.79, 21.221], [0.011, 3.863, 22.604], [1.944, 3.847, 23.991], [1.927, 5.769, 25.34], [0.029, 5.786, 26.714], [3.813, 7.681, 16.987], [5.752, 7.678, 18.365], [5.729, 1.933, 19.809], [3.812, 1.916, 21.22], [3.837, 0.007, 22.591], [5.761, 0.02, 23.934], [5.782, 1.906, 25.313], [3.84, 1.89, 26.694], [3.863, 3.847, 17.0], [5.757, 3.847, 18.423], [5.756, 5.751, 19.835], [3.841, 5.766, 21.249], [3.829, 3.834, 22.592], [5.738, 3.82, 23.965], [5.755, 5.776, 25.341], [3.811, 5.792, 26.721], [0.033, 0.008, 28.081], [1.92, 0.022, 29.487], [1.945, 1.887, 30.9], [0.022, 1.912, 32.301], [7.666, 3.835, 28.081], [1.919, 3.82, 29.533], [1.914, 5.799, 30.926], [-0.001, 5.766, 32.332], [3.809, 7.662, 28.106], [5.764, 7.673, 29.452], [5.735, 1.937, 30.887], [3.819, 1.914, 32.299], [3.859, 3.864, 28.102], [5.765, 3.851, 29.5], [5.769, 5.746, 30.922], [3.842, 5.766, 32.319]]}, "run_times": ["r²SCAN+rVV10 relaxation of a strained layer in VASP, 2 runs (32 atoms): 702 to 1,036 s each on 16 vCPUs (AMD EPYC, Intel Xeon).", "r²SCAN and HSE06 levels of a strained layer in VASP, 2 runs (32 atoms): 730 to 1,057 s each on 16 vCPUs (AMD EPYC, Intel Xeon).", "r²SCAN levels of a strained layer, without and with spin–orbit coupling, in VASP, 2 runs (32 atoms): 376 to 632 s each on 16 vCPUs (AMD EPYC, Intel Xeon).", "r²SCAN relaxation of the superlattice in VASP (96 atoms): 327 s on 60 vCPUs (Intel Xeon)."]}